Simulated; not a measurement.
{"property": "capture of carriers at a defect's level", "host": "α-quartz SiO₂", "formula": "SiO2", "space_group": "P3_221", "defect": "B on a site of Si next to N on a site of O", "symbol": "B_Si–N_O", "level": "(+1/0)", "series": ["Capture at the levels of B_Si–N_O in α-quartz SiO₂", "Capture at the (+1/0) level of B_Si in α-quartz SiO₂, alone and with a neighbouring defect", "Capture at the (+1/0) level of N_O in α-quartz SiO₂, alone and with a neighbouring defect"], "method": "Every value is calculated by DFT, and not measured, in our plane-wave PAW DFT code. Each is under its method's name: the screened hybrid HSE06; DD-r²SCAN, which is r²SCAN with a share of 1/ε∞ = 0.417 of unscreened exact exchange; the middle-range hybrid HISS; or plain r²SCAN, whose gap is too narrow. The cell has 144 sites, on r²SCAN's lattice, with one mean-value k-point and smooth cutoffs centred on 510 eV (HSE06 and HISS) and 540 eV (DD-r²SCAN and r²SCAN). Each charge's start came from a search of many sites, shapes and spins in r²SCAN and HSE06, on an earlier build. HSE06 relaxed those starts. To find two states that a downhill path joins, one charge's structure is then given the other charge and relaxed. Each method relaxed both states at those spins, and followed each along the line through the minima, with closed shells kept unpolarised. Lower electronic states were searched for at both minima's structures, and not at the other points. The points take a looser SCF tolerance than the default, which moved a test's energy by under 0.2 meV. Where the carrier leaves its orbital on the defect, the difference of the two curves is extended as a straight line. Levels have Kumagai and Oba's correction (Phys. Rev. B 89, 195205), and count from that method's own band edges. The ions beyond the cell are added, as a second vibration that a point charge displaces, to the relaxation energies, Huang–Rhys factors, light, barriers and cross-sections. Cross-sections follow Alkauskas, Yan and Van de Walle (Phys. Rev. B 90, 075202), on each method's anharmonic curves. All take HSE06's electron–phonon coupling with the bands within 26 meV of the edge, uncorrected for the cell's charge, and a point charge's Sommerfeld factor at HSE06's harmonic mean mass. That analysis is by our own code. There is no spin–orbit coupling, dispersion term, vibrational entropy or narrowing of the gap by vibrations.", "lab_check": {"result": "This kind missed most of the marks that were set before it was compared with measurements. Only its levels passed. The figures are HSE06's, mostly for Si, Ge and GaN, and no gate oxide or silicon nitride was checked.", "levels": "Passed in HSE06 and DD-r²SCAN, and missed in the other two. 55 of 57 were found, and missed by 0.13 eV on average (10% of the gap), and by up to 0.67. DD-r²SCAN's missed by 0.13, HISS's by 0.18 and r²SCAN's by 0.28. Differences within a host missed by 0.14 eV, which is 90% of their mean size, though those over 0.2 eV had the right sign in 93% of pairs. The only three in oxides (Ga₂O₃ and ZnO) were all about 0.4 eV too shallow (34 to 71% of their depth). HSE06's gaps of GaN and AlN are 8% too narrow, and the other hybrids' 5 to 16% too wide. Oxides' gaps may be further off.", "relaxation_energies": "Missed. 20 were too large by 0.17 eV on average (53% of the measured mean), as an offset and not a factor, and the other hybrids' were larger still. In GaN about 0.07 eV of that comes from how the measured ones are defined. Changes within a host were good to 28%, and those over 0.1 eV had the right sign in 96% of pairs. Ten phonon energies were 37% too low, largely as they leave out the ions beyond the cell.", "light": "Missed. All 16 energies were too low, by 0.45 eV on average (17%; DD-r²SCAN's missed by 12% and HISS's by 11%) and by up to 1.3 in ZnO, though changes over 0.2 eV within a host all had the right sign. Ten widths in GaN were within 11% on average, but their order was unreliable.", "cross_sections": "Missed badly. 30 of 44 got a value. The 16 that release under three times their relaxation energy were off by a median factor of 10, and by up to 10⁵. The other 14 were off by a median factor of about 6,000, and by up to 10¹⁰ or more, nearly all too low, as were all 7 at attractive centres.", "barriers": "Missed. The cross-sections' own had a value for only 11, which missed by 0.02 eV on average, or as much as their size. Of the 16 classical barriers on the curves, 8 were under 0.1 eV, and the rest were 0.12 to 2.3 eV. So a high barrier or a small cross-section here doesn't show that the real capture is slow."}, "known_error": "A random sample, of 69 levels of 25 defects, was repeated in HSE06 in a cell about twice as large, at one k-point. In gaps over 2 eV the levels moved by 0.3% of the gap on average, the relaxation energies by 1.5% of their mean and the barriers by 5% of theirs. In narrower gaps those were 1.3%, 7% and 27%, the last mostly in a few cases. Cross-sections typically moved under twofold, but at worst by over 10⁵ (in Ge). By the later, fuller set of those repeats, about one in nine distances between the minima, and one in seven Huang–Rhys factors, moved by 10% or more. Searching 26 crossings in all coordinates changed their barriers by about 20% of their mean, and lowered 5 by over 0.1 eV. In a small cell, VASP's HSE06 repeated 172 sums of the two relaxation energies to 0.3% of their mean in the wider gaps, and to 0.5% in the narrower. In one more it ended in another electronic state, and was 55% higher. A barrier that rests on an extended curve is rough. Searching 61 defects again, with three times the random moves, found a lower state at 7 of their 183 stable charges (4%).", "definitions": "Q is the mass-weighted distance along the straight line from the higher charge's minimum (x = 0) to the lower's (x = 1). A charge's relaxation energy is its energy at the other's structure above its own minimum. Its phonon energy is from the cell's curvature along Q about that minimum, and its Huang–Rhys factor counts the phonons in its relaxation. A barrier on the curves is the least classical energy at which the two states meet, with the carrier at its band's edge. Tunnelling or a crossing off the line can make a real activation energy far lower, and a repulsive centre's field adds to it. Marcus's is (released − λ)²/4λ, for the mean relaxation energy λ, where the two are within twofold. A capture is inverted if it releases more than the final charge's relaxation energy. Light's energies are vertical ones, between the level and that band's edge. They're given where they lie in the gap and both charges keep the carrier on the defect, and don't show that it glows. A width is at half height, for a Gaussian. It takes one vibration along the line for all those in the cell, and so is narrower than they would give wherever soft and stiff ones both take part. A cross-section is for direct capture by many phonons alone, into one final structure, and is the coefficient over √(3kT/m), with the density-of-states mass. It leaves out capture through excited or hydrogen-like states, other vibrations, Auger capture and light, so a real one can be far larger. The carrier is taken to be in its band, though many oxides trap holes by themselves. A host's atom between the sites, with an empty site beside it, has sometimes just swung aside by about 1 Å, with its bonds whole. A small v is a vacancy.", "notes_with_values_in_HSE06_unless_they_name_another_method": ["Some of these results are doubtful; see the notes after them."], "band_gap_eV": {"HSE06": 7.82, "DD-r²SCAN": 10.58, "HISS": 8.97, "r²SCAN": 6.61}, "level_above_valence_band_eV": {"HSE06": 2.47, "DD-r²SCAN": 3.71, "HISS": 2.98, "r²SCAN": 1.45}, "distance_between_the_minima_u½Å": {"HSE06": 8.62, "DD-r²SCAN": 8.97, "HISS": 8.89, "r²SCAN": 8.44}, "longest_move_of_an_atom_Å": {"HSE06": 0.87, "DD-r²SCAN": 0.86, "HISS": 0.87, "r²SCAN": 0.86}, "part_of_each_relaxation_energy_from_ions_beyond_the_cell_eV": 0.33, "states": [{"charge": 1, "net_spin_μB": 1, "structure_in_HSE06": "One N lies between the sites, with 1 O at 1.32 Å, 1 B at 1.54 Å and 1 Si at 1.89 Å. One B lies 0.54 Å from a 4-fold site of Si, with 2 O at 1.33 Å and 1 N at 1.54 Å. A 2-fold site of O is empty, 1.18 Å from the N and 1.87 Å from the B. Those two atoms are 1.54 Å apart.", "relaxation_is_a_rough_one_from_an_extended_curve_in": "HSE06 and r²SCAN", "relaxation_energy_eV": {"HSE06": 2.93, "DD-r²SCAN": 3.15, "HISS": 3.28, "r²SCAN": 5.12}, "phonon_energy_meV": {"HSE06": 50, "DD-r²SCAN": 51, "HISS": 52, "r²SCAN": 48}, "Huang_Rhys_factor": {"HSE06": 54.0, "DD-r²SCAN": 58.0, "HISS": 60.0, "r²SCAN": 100.0}}, {"charge": 0, "net_spin_μB": 2, "structure_in_HSE06": "One N lies on a 2-fold site of O, with 1 B at 1.63 Å, 1 Si at 1.79 Å and 1 O at 2.33 Å. One B lies on a 4-fold site of Si, with 3 O at 1.42 to 1.44 Å and 1 N at 1.63 Å. Those two atoms are 1.63 Å apart.", "relaxation_is_a_rough_one_from_an_extended_curve_in": "r²SCAN", "relaxation_energy_eV": {"HSE06": 5.07, "DD-r²SCAN": 5.83, "HISS": 5.59, "r²SCAN": 5.74}, "phonon_energy_meV": {"HSE06": 38, "DD-r²SCAN": 38, "HISS": 38, "r²SCAN": 38}, "Huang_Rhys_factor": {"HSE06": 130.0, "DD-r²SCAN": 150.0, "HISS": 140.0, "r²SCAN": 150.0}}], "electron_capture": {"reaction": "B_Si–N_O(+1) + e⁻ → B_Si–N_O(0)", "centre": "attractive", "energy_released_eV": {"HSE06": 5.36, "DD-r²SCAN": 6.87, "HISS": 5.99, "r²SCAN": 5.16}, "barrier_rests_on_an_extended_curve_in": "HSE06 and r²SCAN", "barrier_on_the_curves_eV": {"HSE06": 0.06, "DD-r²SCAN": "not found, as the level stops moving", "r²SCAN": 0.04}, "Marcus's_barrier_eV": {"HSE06": 0.12, "DD-r²SCAN": 0.32, "HISS": 0.14, "r²SCAN": 0.0}, "emitted_light_eV": {"HSE06": 0.29, "DD-r²SCAN": 1.04, "HISS": 0.4}, "absorbed_light_that_frees_the_carrier_eV": {"DD-r²SCAN": 10.02}, "no_cross_section": "No usable electron–phonon coupling was obtained."}, "hole_capture": {"reaction": "B_Si–N_O(0) + h⁺ → B_Si–N_O(+1)", "centre": "neutral", "energy_released_eV": {"HSE06": 2.47, "DD-r²SCAN": 3.71, "HISS": 2.98, "r²SCAN": 1.45}, "barrier_rests_on_an_extended_curve_in": "HSE06, DD-r²SCAN, HISS and r²SCAN", "barrier_on_the_curves_eV": {"HSE06": "0.1 to 0.3, by where the extension begins", "DD-r²SCAN": 0.09, "HISS": "0.3 to 1.0, by where the extension begins"}, "Marcus's_barrier_eV": {"HSE06": 0.15, "DD-r²SCAN": 0.03, "HISS": 0.12, "r²SCAN": 0.73}, "emitted_light_eV": {"DD-r²SCAN": 0.57}, "absorbed_light_that_frees_the_carrier_eV": {"HSE06": 7.53, "DD-r²SCAN": 9.54, "HISS": 8.57}, "no_cross_section": "No usable electron–phonon coupling was obtained."}, "agreement_between_methods": {"the_level_lies": {"in the gap's lower half": "HSE06, DD-r²SCAN, HISS and r²SCAN"}, "the_electron's_capture_is": {"inverted": "HSE06, DD-r²SCAN and HISS", "not inverted": "r²SCAN"}, "the_hole's_capture_is": {"not inverted": "HSE06, HISS and r²SCAN", "inverted": "DD-r²SCAN"}, "range_of_λ_among_the_hybrids_as_percent_of_its_mean": 11}, "atoms_in_HSE06": {"orbital_that_takes_the_carrier": "By Löwdin's projections at x = 0.5 and one k-point, which can make like atoms differ, it has 48% on N1 (mostly p) and 38% on O1 (mostly p), and 1% on the half of the atoms that is furthest from the defect.", "bonds_and_near_distances_that_change_most_Å_from_+1_to_0": ["O1–N1 1.319 → 2.327", "O1–B1 2.351 → 1.435", "Si2–O1 1.760 → 1.602", "O3–B1 1.328 → 1.427", "N1–Si1 1.890 → 1.791", "N1–B1 1.538 → 1.633"], "columns": "atom | place at x = 0, in Å from the defect's middle | move to x = 1, in Å | moments at x = 0 and 1, in μB | Bader charges likewise", "nearest_atoms": ["N1 | -0.24 0.17 -0.60 | 0.80 -0.21 0.26 | 0.58 1.58 | -0.77 -0.89", "B1 | -0.61 -0.01 0.88 | -0.25 0.17 -0.43 | 0.02 0.05 | 2.40 2.44", "O1 | -1.29 0.57 -1.29 | -0.36 0.06 0.65 | 0.27 0.08 | -0.87 -1.61", "O2 | -1.13 -1.20 1.15 | -0.06 0.07 -0.20 | 0.01 0.02 | -1.63 -1.65", "O3 | -0.48 1.05 1.67 | -0.12 0.09 -0.21 | 0.02 0.05 | -1.64 -1.63", "Si1 | 1.44 0.34 -1.45 | 0.40 0.04 -0.07 | 0.03 0.10 | 3.30 3.31", "O4 | 2.53 0.42 -0.30 | 0.66 0.16 -0.42 | 0.00 0.02 | -1.67 -1.67", "Si2 | -3.01 0.30 -1.52 | -0.03 0.05 0.15 | 0.02 0.01 | 3.33 3.35", "O5 | -3.01 -0.88 -2.59 | 0.06 0.11 0.05 | 0.01 0.00 | -1.66 -1.68"]}, "curves_in_HSE06": {"columns": "x | Q in u½Å | the cell's energy in eV above its own minimum, of B_Si–N_O(+1) | of B_Si–N_O(0). Brackets mark a point that the curve leaves out, as one charge's electrons are changing their state there or before it, and a dash one that wasn't obtained.", "points": ["-0.30 | -2.59 | 2.590 | (7.413)", "-0.22 | -1.93 | 1.406 | (6.308)", "-0.15 | -1.30 | 0.615 | (5.545)", "-0.09 | -0.75 | 0.195 | (5.102)", "0.00 | 0.00 | 0.000 | (4.735)", "0.12 | 1.08 | 0.316 | (4.227)", "0.25 | 2.16 | 1.041 | 3.431", "0.38 | 3.23 | 1.867 | 2.599", "0.50 | 4.31 | 2.557 | 1.857", "0.62 | 5.39 | 2.877 | 1.194", "0.75 | 6.47 | 2.802 | 0.613", "0.88 | 7.55 | 2.620 | 0.177", "1.00 | 8.62 | (2.532) | 0.000", "1.12 | 9.62 | (2.733) | 0.192", "1.20 | 10.35 | (3.152) | 0.623", "1.29 | 11.14 | (3.924) | 1.420", "1.38 | 11.94 | (5.091) | 2.614"]}, "host_crystal": {"primitive_cell_Å": ["4.9192 0.0000 0.0000", "-2.4596 4.2602 0.0000", "0.0000 0.0000 5.4160"], "supercell_matrix": [[-2, 1, 0], [-2, -3, 0], [2, 1, 2]], "nearest_image_Å": 13, "means_over_directions_in_r²SCAN": {"optical_permittivity": 2.4, "static_permittivity": 4.5, "mean_longitudinal_optical_phonon_meV": 124}, "masses_of_one_band_and_valley_in_HSE06": {"electron": {"density_of_states": 0.49, "harmonic_mean": 0.49}, "hole": {"density_of_states": 4.2, "harmonic_mean": 3.0}}}, "notes_on_the_results": {"notes_with_values_in_HSE06_unless_they_name_another_method": ["In B_Si–N_O(+1), N has left its site.", "In the search for starts B_Si–N_O(0) had another spin within 0.1 eV, so its spin is undecided.", "In r²SCAN the search's lowest B_Si–N_O(0) had a net spin of 0 μB, but that method's values here are at HSE06's spin.", "At the other charge's structure B_Si–N_O(0) has a lower electronic state than the one whose values are given: by 3.31 eV in HSE06 (net spin 0 μB) and 3.67 eV in HISS (net spin 0 μB).", "In HSE06, DD-r²SCAN and HISS the carrier changes its orbital on the defect between the minima. The curves keep to one orbital, so barriers beyond that change are less sure.", "In HSE06 and DD-r²SCAN a curve has a hump between the minima, so the straight line is a poor path, and its barriers, phonon energies and cross-sections may be far off.", "In DD-r²SCAN the level stops moving along the line before it reaches the conduction band. An excited state, which an extended curve may follow, or other motions could still take it there, so this doesn't show that electrons are captured slowly.", "In DD-r²SCAN the carrier moves to other atoms on the way to the conduction band, and the curves follow it. Its first orbital might still reach the band.", "In HISS the carrier moves to other atoms on the way to the conduction band, and the curves follow it. Its first orbital might give a lower barrier.", "In HISS and r²SCAN an atom moves by over 0.6 Å, so one straight vibration describes the change only roughly.", "In r²SCAN the curves leave out one or more points at or between the minima, from where the energy or slope breaks from their trend, so barriers beyond that are less sure.", "A level that involves a strongly relaxed state can depend on the cell. "]}, "run_times": ["HSE06 relaxation and search for lower electronic states in our DFT code, 3 runs (144 atoms): 25 to 30 s each on one H100.", "HSE06 in our DFT code: both charges' relaxations, the points of both curves, and the searches for lower electronic states (144 atoms): 205 s on one H100.", "HSE06 relaxation of the perfect supercell, and band edges in the primitive cell, in our DFT code (144 atoms): 15 s on one H200.", "HSE06 electron–phonon couplings with the band edges in our DFT code (144 atoms): 135 s on one H100.", "DD-r²SCAN in our DFT code: both charges' relaxations, the points of both curves, and the searches for lower electronic states (144 atoms): 412 s on one H100.", "DD-r²SCAN relaxation of the perfect supercell, and band edges in the primitive cell, in our DFT code (144 atoms): 14 s on one H200.", "HISS in our DFT code: both charges' relaxations, the points of both curves, and the searches for lower electronic states (144 atoms): 342 s on one H100.", "HISS relaxation of the perfect supercell, and band edges in the primitive cell, in our DFT code (144 atoms): 24 s on one H200.", "r²SCAN in our DFT code: both charges' relaxations, the points of both curves, and the searches for lower electronic states (144 atoms): 1,211 s on 32 vCPUs (AMD EPYC 9755).", "r²SCAN relaxation of the perfect supercell, and band edges in the primitive cell, in our DFT code (144 atoms): 10 s on 32 vCPUs (AMD EPYC)."]}